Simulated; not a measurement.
{"formula": "C10H8CdCl2N2", "space_group": "Pban", "property": "band gap under pressure", "method": {"name": "r²SCAN+rVV10, from cells of slightly less and more volume with the shape and atoms relaxed, at 0 K", "program": "dft", "known_error": "In our tests of r²SCAN on nine mostly stiff crystals without moments, the gap's dE/d ln V was on average 1.0 eV from the measured one and its dE/dP 7 meV per GPa, though a soft crystal's error per GPa can be many times that."}, "notes": ["Its molecules, chains or layers are only weakly bound to one another, so the modulus, and any slope per GPa, is rough.", "The remaining notes are on the crystal's structure and ground state.", "The gap in r²SCAN+rVV10 is typically 20 to 30% too narrow, by our tests."], "caution": "Some of these results are doubtful; see the notes after them.", "values": {"gap_slope_with_pressure_meV_per_GPa": null, "gap_slope_with_log_volume_eV": null, "least_direct_gap_slope_with_log_volume_eV": 1.36, "hydrostatic_bulk_modulus_GPa": 20.3}, "structure": {"origin_choice": 2, "cell": {"a": 11.729, "b": 12.008, "c": 3.721}, "sites": [["N", "4g", 0.0506, 0.25, 0], ["H", "8m", 0.0429, 0.0869, 0.1677], ["H", "8m", 0.1686, 0.5783, 0.1708], ["Cd", "2a", 0.25, 0.25, 0], ["C", "4g", 0.6872, 0.25, 0], ["C", "8m", 0.0079, 0.6585, 0.0904], ["C", "8m", 0.1258, 0.6545, 0.0914], ["Cl", "4j", 0.25, 0.094, 0.5]], "relaxed_in": "r²SCAN+rVV10", "starting_structure": "a measured one from the Crystallography Open Database"}, "ground_state": {"method": "r²SCAN+rVV10", "program": "dft", "energy_above_hull_meV_per_atom": 189, "band_gap_eV": 3.03, "magnetic_order": "none"}, "notes_on_the_results": {"notes": ["With 2% less and more volume (steps of 0.02 in ln V), and the shape and atoms relaxed, the pressure changes by +0.44 and −0.37 GPa, which is a bulk modulus of 20.3 GPa. Each 1% of volume changes a by 0.08%, b by 0.41% and c by 0.51%.", "The r²SCAN+rVV10 gap changes by −43 meV when squeezed and by +28 meV when stretched. Those make no single slope. The squeezed side alone gives a dE/d ln V of 2.17 eV and the stretched side 1.42, and neither counts as a result.", "The least direct gap changes by −30 meV when squeezed and by +24 meV when stretched, so its dE/d ln V is 1.36 eV and its dE/dP is −66.9 meV per GPa."]}, "run_times": {"this_property": ["r²SCAN+rVV10 relaxation in a fixed cell, 6 runs (46 atoms, 90 k-points): from 16 s (1 step) to 48 s (8 steps) on 16 vCPUs (AMD EPYC), summing to 3.0 min.", "r²SCAN+rVV10 single point with band energies, 3 runs (46 atoms, bands at 25 k-points): from 11 s to 13 s (both of those: 20 k-points) on 16 vCPUs (AMD EPYC), summing to 37 s.", "Together these used 58 vCPU-minutes."]}}